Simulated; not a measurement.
{"formula": "Cu2MgSnTe4", "space_group": "I-4", "property": "self-trapping of a carrier as a small polaron", "of": {"carrier": "electron"}, "method": {"name": "r²SCAN+rVV10 supercell at one k-point, searched from several distortions in PBEsol, with the carrier's self-interaction avoided by taking its energy from an orbital of the distorted, neutral cell and its forces from a run with a twentieth of it", "program": "VASP 6.6.1, with our DFT code for the permittivities", "known_error": "In 34 cases in oxides and halides, of which only three were free holes, it agreed with measurement on whether a carrier traps itself."}, "notes": ["A starting distortion around a single atom was calculated for Sn and Cu, and for no other element.", "Only a few of the crystal's bonds and sites were distorted, so a trap elsewhere isn't ruled out.", "The values leave out spin–orbit coupling.", "The remaining notes are on the crystal's structure and ground state.", "The ground state's two gaps alone don't show whether spin–orbit coupling has inverted the bands.", "r²SCAN+rVV10 puts Cu's and Ag's filled d levels too high, so such a compound's gap is typically 0.6 to 1.1 eV too narrow, and can close.", "With spin–orbit coupling a gap in r²SCAN+rVV10 is usually too narrow, unless the bands are inverted, so it needn't be nearer the real one than the gap without."], "values": {"trapping_energy_eV": 0.0}, "structure": {"cell": {"a": 6.178, "c": 12.358}, "sites": [["Cu", "2a", 0, 0, 0], ["Cu", "2c", 0, 0.5, 0.25], ["Mg", "2b", 0, 0, 0.5], ["Sn", "2d", 0, 0.5, 0.75], ["Te", "8g", 0.2196, 0.2509, 0.1233]], "relaxed_in": "r²SCAN+rVV10", "starting_structure": "a calculated one from the Open Quantum Materials Database"}, "ground_state": {"method": "r²SCAN+rVV10", "program": "our DFT code", "energy_above_hull_meV_per_atom": 30, "magnetic_order": "none"}, "notes_on_the_results": {"notes": ["The supercell has 48 atoms, and its images lie 11.6 Å apart. In that cell, at one mean-value k-point, away from Γ, VASP relaxed three starting distortions with PBEsol, in which none bound the electron, and then the likeliest of them with r²SCAN+rVV10. In r²SCAN+rVV10, at that k-point, the undistorted cell's lowest empty orbital is 55% on Te, 26% on Sn and 17% on Cu, counting only what lies within spheres about the atoms, which would miss much of it if it is s-like.", "No self-trapped electron was found. From the likeliest starting structure it spread too far to count as localised in both functionals, even when the forces that it exerts on the atoms were artificially increased. So the trapping energy is given as 0. A large polaron, wider than the cell, isn't ruled out."]}, "run_times": {"this_property": ["Our DFT code, r²SCAN single point, 2 runs (8 atoms): 8 s (36 k-points) and 13 s (144 k-points) on 4 vCPUs (AMD EPYC).", "Our DFT code, r²SCAN single point with band energies, 3 runs (8 atoms, 5×5×5 k-mesh): from 11 s (bands at 3 k-points) to 29 s (bands at 80 k-points) on 4 vCPUs (AMD EPYC), summing to 53 s.", "Our DFT code, r²SCAN DFPT permittivity and Born charges with their ground state (8 atoms, 32 k-points): 14 min on 4 vCPUs (Intel Xeon).", "Our DFT code, r²SCAN DFPT Γ-point phonons with their ground state (8 atoms, 32 k-points): 14 min on 16 vCPUs (Intel Xeon)."]}}